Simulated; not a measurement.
{"formula": "Rb2C2O4", "space_group": "Pbam", "property": "phonon spectrum", "method": {"name": "harmonic phonons by finite displacements in r²SCAN", "program": "The DFT code for the forces and phonopy 4.13 for the interpolation, with our own scripts for the force constants and sums", "known_error": "In our tests of r²SCAN on insulators without moments, the highest optical frequency at Γ, without any longitudinal shift, was typically 1.3% from the measured one (91 crystals) and the entropy at 298 K 1.2% (62), with nine in ten within about 6 and 4%, but one soft polar mode was 30% too low."}, "notes": ["The force constants are from frozen waves at 10 distinct wavevectors, on a superlattice that is at least 14 Å across.", "The LO–TO splitting is from Born charges and ε∞ found by perturbation theory with r²SCAN.", "The optical frequencies at Γ are without the shift of the longitudinal modes.", "The sums over the modes are given whether or not the crystal survives to each temperature, and leave out anharmonicity and thermal expansion.", "An instability between the calculated wavevectors could be missed, as could a weak one to a uniform strain.", "The Debye temperature is that of a Debye spectrum with the same mean frequency, and can lie far from the usual one, which rests on the sound waves.", "The dispersion's lines are in the reciprocal axes of the conventional cell, and run from Γ up to the wave that doubles the primitive cell. A point with * is interpolated, which is least sure for the lowest branches, and can make a real mode imaginary. At ζ = 0 the longitudinal modes have their shift for that direction.", "Wavevectors q are in the reciprocal axes of the conventional cell.", "The remaining notes are on the crystal's structure and ground state.", "The gap in r²SCAN is typically 20 to 30% too narrow, by our tests."], "structure": {"cell": {"a": 6.307, "b": 11.304, "c": 3.601}, "sites": [["Rb", "4g", 0.0957, 0.1514, 0], ["C", "4h", 0.0682, 0.4411, 0.5], ["O", "4h", 0.0325, 0.6549, 0.5], ["O", "4h", 0.2338, 0.9524, 0.5]], "relaxed_in": "r²SCAN", "starting_structure": "a calculated one from the Materials Project"}, "values": {"has_imaginary_modes": false, "highest_frequency_cm-1": 1711, "optical_frequencies_at_gamma_cm-1": [38, 41, 59, 62, 68, 76, 83, 89, 90, 98, 98, 102, 104, 111, 116, 123, 124, 125, 127, 130, 132, 134, 144, 332, 341, 448, 452, 486, 486, 566, 570, 762, 769, 865, 866, 867, 867, 1323, 1339, 1417, 1417, 1622, 1623, 1642, 1649], "highest_longitudinal_frequency_at_gamma_cm-1": 1711, "frequencies_at_zone_boundary_cm-1": {"q = (0, 1/2, 0)": [19, 19, 35, 35, 55, 55, 58, 58, 81, 81, 89, 89, 93, 93, 101, 101, 113, 113, 123, 123, 126, 126, 133, 133, 166, 166, 336, 336, 450, 450, 486, 486, 568, 568, 771, 771, 865, 865, 867, 867, 1340, 1340, 1417, 1417, 1630, 1630, 1654, 1654], "q = (1/2, 0, 0)": [28, 28, 49, 49, 50, 50, 76, 76, 83, 83, 85, 85, 102, 102, 110, 110, 119, 119, 120, 120, 123, 123, 124, 124, 158, 158, 332, 332, 453, 453, 486, 486, 565, 565, 767, 767, 865, 865, 867, 867, 1332, 1332, 1417, 1417, 1628, 1628, 1690, 1690], "q = (1/2, 1/2, 0)": [28, 28, 48, 48, 50, 50, 63, 63, 86, 86, 91, 91, 102, 102, 113, 113, 119, 119, 120, 120, 123, 123, 126, 126, 155, 155, 332, 332, 453, 453, 486, 486, 565, 565, 766, 766, 865, 865, 867, 867, 1332, 1332, 1417, 1417, 1630, 1630, 1686, 1686], "q = (0, 1/2, 1/2)": [56, 56, 71, 71, 77, 77, 86, 86, 89, 89, 106, 106, 110, 110, 120, 120, 128, 128, 141, 141, 146, 146, 158, 158, 179, 179, 328, 328, 448, 448, 505, 505, 566, 566, 756, 756, 863, 863, 873, 873, 1316, 1316, 1412, 1412, 1596, 1596, 1607, 1607], "q = (1/2, 0, 1/2)": [57, 57, 70, 70, 79, 79, 82, 82, 96, 96, 100, 100, 111, 111, 118, 118, 131, 131, 135, 135, 151, 151, 165, 165, 186, 186, 329, 329, 448, 448, 503, 503, 562, 562, 757, 757, 863, 863, 873, 873, 1319, 1319, 1412, 1412, 1599, 1599, 1603, 1603], "q = (1/2, 1/2, 1/2)": [57, 57, 72, 72, 75, 75, 84, 84, 97, 97, 103, 103, 108, 108, 116, 116, 131, 131, 137, 137, 150, 150, 163, 163, 188, 188, 329, 329, 448, 448, 503, 503, 562, 562, 757, 757, 863, 863, 873, 873, 1319, 1319, 1412, 1412, 1599, 1599, 1603, 1603], "q = (0, 0, 1/2)": [58, 59, 63, 71, 79, 83, 84, 85, 90, 91, 101, 101, 108, 114, 121, 124, 128, 128, 140, 142, 143, 149, 160, 163, 166, 185, 327, 328, 448, 449, 502, 508, 566, 566, 755, 757, 863, 863, 873, 873, 1314, 1319, 1412, 1412, 1593, 1598, 1605, 1609]}, "dispersion_cm-1": {"(ζ, 0, 0)": {"ζ = 0": [0, 0, 0, 38, 41, 59, 62, 68, 79, 83, 89, 90, 98, 98, 103, 104, 111, 116, 123, 124, 125, 127, 130, 134, 144, 185, 332, 341, 448, 452, 486, 486, 566, 570, 762, 774, 865, 866, 867, 867, 1323, 1348, 1417, 1417, 1622, 1623, 1649, 1711], "ζ = 1/4*": [16, 34, 36, 41, 53, 58, 60, 68, 82, 86, 88, 91, 98, 100, 102, 110, 113, 118, 121, 121, 124, 126, 128, 133, 142, 176, 331, 338, 451, 452, 486, 486, 566, 567, 763, 771, 865, 866, 867, 867, 1326, 1341, 1417, 1418, 1624, 1625, 1666, 1705], "ζ = 1/2": [28, 28, 49, 49, 50, 50, 76, 76, 83, 83, 85, 85, 102, 102, 110, 110, 119, 119, 120, 120, 123, 123, 124, 124, 158, 158, 332, 332, 453, 453, 486, 486, 565, 565, 767, 767, 865, 865, 867, 867, 1332, 1332, 1417, 1417, 1628, 1628, 1690, 1690]}, "(0, ζ, 0)": {"ζ = 0": [0, 0, 0, 38, 41, 60, 62, 68, 76, 83, 89, 90, 98, 98, 103, 104, 111, 116, 124, 125, 127, 130, 132, 133, 144, 177, 332, 341, 448, 452, 486, 486, 566, 570, 769, 772, 865, 866, 867, 867, 1339, 1341, 1417, 1417, 1622, 1642, 1649, 1656], "ζ = 1/4*": [9, 18, 29, 31, 48, 51, 60, 73, 74, 84, 89, 89, 97, 98, 99, 102, 112, 115, 123, 124, 125, 127, 133, 133, 154, 174, 333, 340, 449, 451, 486, 486, 567, 570, 770, 772, 865, 866, 867, 867, 1339, 1341, 1417, 1417, 1624, 1638, 1651, 1656], "ζ = 1/2": [19, 19, 35, 35, 55, 55, 58, 58, 81, 81, 89, 89, 93, 93, 101, 101, 113, 113, 123, 123, 126, 126, 133, 133, 166, 166, 336, 336, 450, 450, 486, 486, 568, 568, 771, 771, 865, 865, 867, 867, 1340, 1340, 1417, 1417, 1630, 1630, 1654, 1654]}, "(0, 0, ζ)": {"ζ = 0": [0, 0, 0, 38, 41, 59, 62, 68, 76, 83, 89, 90, 98, 103, 103, 104, 111, 116, 123, 124, 127, 130, 132, 134, 144, 182, 332, 341, 448, 452, 486, 505, 566, 570, 762, 769, 865, 866, 867, 867, 1323, 1339, 1417, 1417, 1622, 1623, 1642, 1649], "ζ = 1/4*": [33, 37, 64, 65, 66, 73, 82, 85, 87, 88, 90, 95, 114, 119, 120, 121, 121, 124, 126, 126, 128, 132, 142, 142, 166, 178, 330, 335, 448, 449, 495, 507, 565, 568, 759, 762, 863, 866, 870, 870, 1318, 1328, 1414, 1415, 1610, 1613, 1615, 1626], "ζ = 1/2": [58, 59, 63, 71, 79, 83, 84, 85, 90, 91, 101, 101, 108, 114, 121, 124, 128, 128, 140, 142, 143, 149, 160, 163, 166, 185, 327, 328, 448, 449, 502, 508, 566, 566, 755, 757, 863, 863, 873, 873, 1314, 1319, 1412, 1412, 1593, 1598, 1605, 1609]}}, "density_of_states": {"bin_width_cm-1": 100, "percent_of_modes": [24, 30, 0, 4, 7, 6, 0, 4, 8, 0, 0, 0, 0, 4, 4, 1, 8, 0]}, "mean_frequency_cm-1": 487, "mean_frequency_by_element_cm-1": {"Rb": 84, "C": 938, "O": 463}, "debye_temperature_of_the_mean_frequency_K": 934, "widest_gap_cm-1": 441, "branch_groups": [{"branches": 26, "range_cm-1": [0, 188], "kinetic_energy_percent": {"Rb": 46, "O": 46}}, {"branches": 2, "range_cm-1": [327, 341], "kinetic_energy_percent": {"O": 95}}, {"branches": 2, "range_cm-1": [448, 453], "kinetic_energy_percent": {"O": 89, "C": 11}}, {"branches": 2, "range_cm-1": [486, 508], "kinetic_energy_percent": {"C": 70, "O": 30}}, {"branches": 2, "range_cm-1": [562, 570], "kinetic_energy_percent": {"O": 82, "C": 18}}, {"branches": 2, "range_cm-1": [755, 774], "kinetic_energy_percent": {"O": 71, "C": 29}}, {"branches": 4, "range_cm-1": [863, 873], "kinetic_energy_percent": {"C": 60, "O": 40}}, {"branches": 2, "range_cm-1": [1314, 1348], "kinetic_energy_percent": {"O": 56, "C": 44}}, {"branches": 2, "range_cm-1": [1412, 1418], "kinetic_energy_percent": {"C": 58, "O": 42}}, {"branches": 4, "range_cm-1": [1593, 1711], "kinetic_energy_percent": {"C": 72, "O": 28}}], "zero_point_energy_meV_per_atom": 90.6, "vibrational_free_energy_meV_per_atom": {"50 K": 90, "100 K": 86, "200 K": 70, "298 K": 47, "600 K": -56, "1000 K": -244}, "vibrational_entropy_J_per_K_mol_atoms": {"50 K": 3.9, "100 K": 10.3, "200 K": 19.5, "298 K": 25.9, "600 K": 39.2, "1000 K": 50.6}, "isochoric_heat_capacity_J_per_K_mol_atoms": {"50 K": 6.9, "100 K": 11.4, "200 K": 15.0, "298 K": 17.1, "600 K": 21.0, "1000 K": 23.1}, "isochoric_specific_heat_at_298_K_J_per_g_K": 0.529, "mean_on_site_force_constant_N_per_m": {"Rb": 40, "C": 833, "O": 396}, "rms_displacement_along_one_axis_at_298_K_Å": {"Rb": 0.142, "C": 0.119, "O": 0.156}, "rms_displacement_along_one_axis_at_0_K_Å": {"Rb": 0.052, "C": 0.06, "O": 0.075}, "rms_displacement_by_axis_at_298_K_Å": {"Rb": {"a": 0.14, "b": 0.14, "c": 0.146}, "C": {"a": 0.114, "b": 0.114, "c": 0.13}, "O": {"a": 0.131, "b": 0.133, "c": 0.196}}}, "ground_state": {"method": "r²SCAN", "program": "dft", "energy_above_hull_meV_per_atom": 29, "magnetic_order": "none"}, "notes_on_the_results": {"notes": ["The zone's boundary is listed only where a wave doubles the cell. The softest mode there has 68% of its kinetic energy on Rb and 25% on O, and moves the atoms mostly along c."]}, "run_times": {"this_property": ["r²SCAN single point, 17 runs (16 atoms, 64 k-points): 22 to 36 s each on 4 vCPUs (Intel Xeon), summing to 8.2 min.", "r²SCAN single point, 76 runs: from 9 s (32 atoms, 32 k-points) to 57 s (64 atoms, 16 k-points) on 16 vCPUs, summing to 28 min.", "r²SCAN DFPT permittivity and Born charges with their ground state (16 atoms, 36 k-points, further k-points of its own for the field's response): 26 s on 4 vCPUs (Intel Xeon 6975P-C).", "phonopy, phonon spectrum and thermal properties from given force constants (16 atoms): 4 s on 4 vCPUs (AMD EPYC).", "phonopy, phonon density of states from given force constants (16 atoms): 3 s on 4 vCPUs (AMD EPYC).", "phonopy, phonon dispersion from given force constants (16 atoms): 2 s on 4 vCPUs (AMD EPYC).", "Together these used 8.1 vCPU-hours."]}}